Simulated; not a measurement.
{"formula": "LaHO", "space_group": "P4/nmm", "property": "spin–orbit splittings at the band edges", "method": {"name": "r²SCAN with spin–orbit coupling", "program": "dft", "known_error": "In our tests on 11 semiconductors with no atom heavier than tellurium, r²SCAN's split-off energies were typically 5% under the measured ones (in Carrier and Wei, arXiv:cond-mat/0403409), while its gaps are usually too narrow, and its spin splittings have had only one test against measurement (Sakano et al., arXiv:1205.3005)."}, "notes": ["The bands, and so the gap, were made self-consistent with spin–orbit coupling, with no atom moved.", "The crystal has an inversion, which with time reversal keeps every level twofold, so no band's spins are split.", "The remaining notes are on the crystal's structure and ground state.", "The gap in r²SCAN is typically 20 to 30% too narrow, by our tests."], "values": {"r²SCAN_gap_without_the_coupling_eV": 2.77, "r²SCAN_gap_with_the_coupling_eV": 2.77, "valence_top_at": "Z", "conduction_bottom_at": "Γ", "valence_spin_splitting_meV": 0, "valence_spin_splitting_coefficient_α_eV_Å": 0, "conduction_spin_splitting_meV": 0, "conduction_spin_splitting_coefficient_α_eV_Å": 0}, "structure": {"origin_choice": 2, "cell": {"a": 8.074, "c": 5.713}, "sites": [["La", "2a", 0.75, 0.25, 0], ["La", "2c", 0.25, 0.25, 0.0581], ["La", "4e", 0, 0, 0.5], ["O", "8i", 0.25, 0.5139, 0.2588], ["H", "8i", 0.25, 0.0189, 0.7572]], "relaxed_in": "r²SCAN", "starting_structure": "a calculated one from the Materials Project"}, "ground_state": {"method": "r²SCAN", "program": "dft", "energy_above_hull_meV_per_atom": 0, "magnetic_order": "none"}, "notes_on_the_results": {"notes": ["Without the coupling, neither edge is a threefold level that lies clear of the other bands, so no split-off energy is given."]}, "run_times": {"this_property": ["r²SCAN+SOC single point with band energies (24 atoms, 24 k-points, with a search for the band edges over many further k-points): 33 s on 16 vCPUs (AMD EPYC)."]}}